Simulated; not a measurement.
{"formula": "RbMnTiS3", "space_group": "P-1", "property": "refractive index and optical absorption", "method": {"name": "r²SCAN by independent particles, moved to HSE06's gap, without excitons, local fields, phonons or spin–orbit coupling", "program": "dft", "known_error": "We have no test on magnets, and in our tests on 54 other crystals with direct gaps over 1.2 eV, it missed the refractive index measured below the gap by 3% on average."}, "notes": ["HSE06 can hold up moments and open a false gap in a compound that is really a metal, as many with one d electron or a mixed valence are.", "The onsets share the error of HSE06's gap. In our tests on 44 magnetic insulators of 3d metals, HSE06 missed the measured gap, mostly an edge of absorption, by 0.7 eV on average, and was usually too wide.", "Coordinates of k are in the reciprocal axes of the conventional cell.", "The remaining notes are on the crystal's structure and ground state.", "r²SCAN can choose the wrong magnetic order, or give one to a crystal that really has none."], "caution": "Some of these results are doubtful; see the notes after them.", "structure": {"cell": {"a": 7.433, "b": 7.674, "c": 10.517, "alpha": 84.79, "beta": 69.44, "gamma": 75.69}, "sites": [["Rb", "2i", 0.0029, 0.4855, 0.2489], ["Rb", "2i", 0.4939, 0.5168, 0.7487], ["Mn", "2i", 0.1461, 0.9317, 0.2551], ["Mn", "2i", 0.3528, 0.0728, 0.7606], ["Ti", "1a", 0, 0, 0], ["Ti", "1d", 0.5, 0, 0], ["Ti", "2i", 0.2548, 0.9978, 0.4892], ["S", "2i", 0.0729, 0.7757, 0.4574], ["S", "2i", 0.1527, 0.8871, 0.7498], ["S", "2i", 0.2125, 0.2298, 0.9594], ["S", "2i", 0.2821, 0.7796, 0.0491], ["S", "2i", 0.3481, 0.1208, 0.2489], ["S", "2i", 0.425, 0.22, 0.5507]], "relaxed_in": "r²SCAN", "starting_structure": "a calculated one from the Alexandria database"}, "values": {"refractive_index_at_long_wavelengths": 2.51, "electronic_permittivity": 6.29, "refractive_index_at_589_nm": 2.79, "refractive_index_at_589_nm_by_polarisation": {"at 6° from b": 2.28, "at 11° from a": 2.55, "nearly perpendicular to the ab plane": 3.44}, "birefringence_at_long_wavelengths": 0.525, "birefringence_at_589_nm": 1.164, "abbe_number": null, "onset_of_direct_absorption_at_1_per_μm_eV": 1.87, "onset_above_band_gap_eV": 0.16, "onset_of_direct_absorption_at_10_per_μm_eV": 1.94, "direct_absorption_at_589_nm_per_μm": 8.0, "efficiency_of_an_ideal_solar_cell_0.5_μm_thick_by_direct_absorption_percent": 23.0}, "ground_state": {"method": "r²SCAN", "program": "dft", "energy_above_hull_meV_per_atom": 56, "magnetic_order": "ferrimagnetic"}, "notes_on_the_results": {"notes": ["Every transition is moved up by 1.46 eV, which makes the least direct gap 1.85 eV, as in HSE06. The band gap in HSE06 is 1.71 eV, and without a phonon or the flip of a spin nothing is absorbed between the two.", "The transition across r²SCAN's least direct gap, at the zone-boundary point k = (0, 0.5, 0.5), is forbidden or nearly so: its Kane energy 2|p|²/m is under 0.01 eV. The first transition at that point whose mean Kane energy is 1 eV or more lies 2.18 eV higher. But absorption is strong just above that gap, so the transition across the least direct gap doesn't describe the edge.", "The polarisations' onsets lie close together: their spread, from where one reaches 1 per μm to where all do, is 0.01 eV.", "Up to 9 eV, the mean ε₂, smoothed by 0.1 eV, has 6 peaks, of which the lowest in energy and the most prominent are 2.9 at 2.2 eV, 4.8 at 3.2 eV, 5.0 at 4.7 eV and 5.1 at 6.1 eV.", "Light of 589 nm lies above the direct gap, so the index there is the real part of a complex one, which we haven't tested and which can change fast with the wavelength. The mean index doesn't rise from 656 nm to 486, where it is 3.20 and 2.57, so it has no Abbe number.", "Sunlight (AM1.5G) offers 22.2 mA/cm² above the band gap of 1.71 eV, of which a film 500 nm thick on a mirror, with no reflection at its front, absorbs 17.8 by direct transitions. With only the radiative loss of a perfect absorber with that gap, a film's efficiency would be 23.0%. That is as uncertain as the absorption near the edge.", "The shift exceeds the gap that it corrects, so the strength of the absorption near the edge is uncertain. Where that absorption is strong, the index is uncertain too, even at long wavelengths. In a magnet one shift for all transitions is crude, and those within an ion's own shell, which colour many such crystals, are missing.", "The remaining notes are on the crystal's structure and ground state.", "The crystal's relaxation began in space group Cmcm with 12 atoms in the primitive cell, and didn't keep that symmetry.", "Against the structure on which the magnetic orders were first compared, the lowest one's relaxation shifts atoms by up to 0.11 Å.", "Without a U, the gap in r²SCAN of a compound with moments on an open d shell can be several times too narrow."]}, "run_times": {"this_property": ["HSE06 single point with band energies (24 atoms, 18 k-points, bands at 11 k-points, spin-polarised): 94 s on 32 vCPUs (Intel Xeon).", "r²SCAN single point with independent-particle optics (24 atoms, 320 k-points, 160-point k-mesh for the optics, 250 bands, k·p interpolation between the k-points, spin-polarised): 14 min on 16 vCPUs (Intel Xeon).", "r²SCAN single point with independent-particle optics (24 atoms, 320 k-points, 1 k-point for the optics, 70 empty bands, spin-polarised): 5.0 min on 16 vCPUs (AMD EPYC).", "Together these used 5.8 vCPU-hours."]}}